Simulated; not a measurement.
{"formula": "La2CoGe", "space_group": "P2_1/m", "property": "Bader charges", "method": {"name": "r²SCAN, with Bader's analysis of the density", "program": "our DFT code", "known_error": "In our tests on over 100 crystals, our DFT code's and VASP's mean charges of an element differed by 0.01 e in the median, and by about 0.3 e at most, in perchlorates, where our DFT code's match a calculation with all the electrons."}, "notes": ["Sites are numbered by element in the order of the structure's list, and are given only where an element's atoms differ by 0.05 e or more.", "A Bader charge is not an oxidation state: in a salt it's usually smaller, and in an alloy it also counts how the atoms share the space.", "Our own script averages the atoms' charges, and gives any maximum of the density on a bond between two like atoms of a non-metal or metalloid to those atoms.", "Electrons between the atoms, as in an electride, count as an atom's unless the density has a maximum there.", "The remaining notes are on the crystal's structure and ground state.", "r²SCAN puts the magnetic metals Cr, Fe and Co too low in energy beside many of their compounds, so one that has been made can seem unstable, most of all where that element is among its competing phases."], "values": {"mean_charges_e": {"La": 1.17, "Co": -0.99, "Ge": -1.34}, "charges_of_unlike_sites_e": {"La1": 1.05, "La2": 1.29}, "mean_basin_volumes_Å3": {"La": 26.4, "Co": 22.4, "Ge": 28.5}}, "structure": {"cell": {"a": 5.989, "b": 4.487, "c": 7.997, "beta": 104.93}, "sites": [["La", "2e", 0.2494, 0.25, 0.456], ["La", "2e", 0.2363, 0.25, 0.9122], ["Co", "2e", 0.4893, 0.25, 0.2591], ["Ge", "2e", 0.6862, 0.25, 0.797]], "relaxed_in": "r²SCAN", "starting_structure": "a calculated one from the Alexandria database"}, "ground_state": {"method": "r²SCAN", "program": "our DFT code", "energy_above_hull_meV_per_atom": 161, "magnetic_order": "none"}, "run_times": {"this_property": ["Our DFT code, r²SCAN single point with Bader charges (8 atoms, 420 k-points): 25 s on 16 vCPUs (Intel Xeon)."]}}